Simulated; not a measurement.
{"formula": "Rb2Li2PuO4", "space_group": "C2/m", "property": "refractive index and optical absorption", "method": {"name": "r²SCAN by independent particles, moved to HSE06's gap, without excitons, local fields, phonons or spin–orbit coupling", "program": "dft", "known_error": "We have no test on magnets, and in our tests on 54 other crystals with direct gaps over 1.2 eV, it missed the refractive index measured below the gap by 3% on average."}, "notes": ["Spin–orbit coupling, which is left out, splits a partly filled f shell, and may change the gap and this spectrum markedly.", "The onsets share the error of HSE06's gap. We have no test on such magnets, and in our tests on four magnetic dioxides of actinides HSE06 missed the measured gap by 0.3 eV on average.", "The remaining notes are on the crystal's structure and ground state.", "A partly filled 5f shell has several states in r²SCAN, and a calculation can end in one that is up to 0.1 eV per atom above the lowest, with another gap and another ranking of the magnetic orders.", "r²SCAN puts the filled 5f levels of plutonium too high and the empty ones too low, so the real gap may be much wider than r²SCAN's, as it was by 1.5 to 2 eV in our tests of three dioxides.", "With spin–orbit coupling a gap in r²SCAN is usually too narrow, so it needn't be nearer the real one than the gap without.", "r²SCAN can choose the wrong magnetic order, or give one to a crystal that really has none."], "caution": "Some of these results are doubtful; see the notes after them.", "structure": {"cell": {"a": 12.486, "b": 3.518, "c": 6.595, "beta": 110.37}, "sites": [["Rb", "4i", 0.1416, 0, 0.5686], ["Li", "4i", 0.3176, 0, 0.0183], ["Pu", "2a", 0, 0, 0], ["O", "4i", 0.1888, 0, 0.1249], ["O", "4i", 0.4803, 0, 0.2059]], "relaxed_in": "r²SCAN", "starting_structure": "a calculated one from the Alexandria database"}, "values": {"refractive_index_at_long_wavelengths": 1.8, "electronic_permittivity": 3.26, "refractive_index_at_589_nm": 1.83, "refractive_index_at_589_nm_by_polarisation": {"at 8° from c": 1.77, "at 14° from a": 1.86, "at 8° from b": 1.87}, "birefringence_at_long_wavelengths": 0.089, "birefringence_at_589_nm": 0.1, "abbe_number": 39, "onset_of_direct_absorption_at_1_per_μm_eV": 3.65, "onset_above_band_gap_eV": 0.16, "onset_of_direct_absorption_at_10_per_μm_eV": 4.98, "direct_absorption_at_589_nm_per_μm": 0, "efficiency_of_an_ideal_solar_cell_0.5_μm_thick_by_direct_absorption_percent": 0.4}, "ground_state": {"method": "r²SCAN", "program": "dft", "energy_above_hull_meV_per_atom": 0, "magnetic_order": "antiferromagnetic"}, "notes_on_the_results": {"notes": ["Every transition is moved up by 2.05 eV, which makes the least direct gap 3.61 eV, as in HSE06. The band gap in HSE06 is 3.49 eV, and without phonons nothing is absorbed between the two.", "The transition across r²SCAN's least direct gap is forbidden or nearly so: its Kane energy 2|p|²/m is under 0.01 eV. No transition at that point up to 3.0 eV higher has a mean Kane energy of 1 eV.", "Some polarisation reaches 1 per μm at 3.63 eV, and each has done so by 5.25 eV. But they don't all reach it at once until 5.41 eV.", "Up to 11 eV, the mean ε₂, smoothed by 0.1 eV, has 5 peaks, of which the lowest in energy and the most prominent are 0.37 at 5.0 eV, 1.9 at 5.8 eV, 3.1 at 7.9 eV and 2.9 at 9.2 eV.", "The shift exceeds the gap that it corrects, so the strength of the absorption near the edge is uncertain. Where that absorption is strong, the index is uncertain too, even at long wavelengths. In a magnet one shift for all transitions is crude, and those within an ion's own shell, which colour many such crystals, are missing. With Pu, spin–orbit coupling could lower the edge by anything from almost nothing to about 1.2 eV, and no value from this spectrum is corrected for that. If p, d or f levels of Pu form a band edge, spin–orbit coupling mixes them, which can brighten a weak or forbidden transition, though not one that parity forbids, and can shrink the spread between polarisations. r²SCAN misplaces the f levels of Pu, so the transitions from or to them are unreliable.", "The remaining notes are on the crystal's structure and ground state.", "The ground state's moments on plutonium are the spins alone, without the orbital moments that spin–orbit coupling brings. The real moments on plutonium, and their order, may be quite different, or they may vanish."]}, "run_times": {"this_property": ["HSE06 single point with band energies, 2 runs (18 atoms, 36 k-points, bands at 6 k-points, spin-polarised): 5.5 to 7.2 min each on 16 vCPUs (AMD EPYC).", "PBEsol+U single point, 2 runs (18 atoms, 12 k-points, spin-polarised): 19 to 43 s each on 4 vCPUs (Intel Xeon).", "PBEsol+U search for the lowest filling of the orbitals (18 atoms, 12 k-points, spin-polarised, light settings): 47 s on 4 vCPUs (Intel Xeon).", "r²SCAN single point with independent-particle optics, 2 runs (18 atoms, 144 k-points, spin-polarised): 55 s (1 k-point for the optics, 51 empty bands) and 9.7 min (81 empty bands, k·p interpolation between the k-points) on 16 vCPUs (AMD EPYC).", "Together these used 6.4 vCPU-hours."]}}